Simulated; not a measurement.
{"formula": "PaPt5", "space_group": "F-43m", "property": "phonon spectrum", "method": {"name": "harmonic phonons by finite displacements in r²SCAN", "program": "The DFT code for the forces and phonopy 4.13 for the interpolation, with our own scripts for the force constants and sums", "known_error": "In our tests on crystals that r²SCAN makes metals without moments, the entropy at 298 K was typically 2% from the measured one and at worst 13% too low (13 crystals), the highest optical frequency at Γ, without any longitudinal shift, typically 4% and at worst 14% (14), and the zone's boundary wasn't tested."}, "notes": ["The force constants are from frozen waves at 3 distinct wavevectors, on a superlattice that is at least 10 Å across.", "The electrons are smeared by 0.15 eV, which weakens any anomaly that comes from the Fermi surface.", "The sums over the modes are given whether or not the crystal survives to each temperature, and leave out anharmonicity, thermal expansion and the electrons' part.", "The k-points can move a metal's low modes far: in our tests a denser mesh raised one by half in one metal, and made a large imaginary one real in another.", "An instability that the Fermi surface causes between the calculated wavevectors could be missed, as could a weak one to a uniform strain.", "The Debye temperature is that of a Debye spectrum with the same mean frequency, and can lie far from the usual one, which rests on the sound waves.", "The dispersion's lines are in the reciprocal axes of the conventional cell, and run from Γ up to the wave that doubles the primitive cell. A point with * is interpolated, which is least sure for the lowest branches, and can make a real mode imaginary.", "The vibrations are calculated without spin–orbit coupling, which can shift them with such heavy atoms.", "The remaining notes are on the crystal's structure and ground state.", "Few compounds of Pa have been made, so a missing competing phase is likelier than usual.", "DFT can miss strong correlation in the 5f bands of protactinium, so the real states at the Fermi level may be quite different."], "values": {"has_imaginary_modes": false, "highest_frequency_cm-1": 273, "optical_frequencies_at_gamma_cm-1": [37, 37, 37, 62, 62, 62, 92, 92, 92, 146, 146, 199, 199, 199, 273], "frequencies_at_zone_boundary_cm-1": {"L": [23, 38, 38, 54, 54, 55, 76, 76, 102, 108, 108, 125, 126, 126, 189, 189, 197, 254], "X": [25, 25, 51, 51, 53, 80, 80, 94, 98, 104, 116, 116, 134, 137, 169, 169, 229, 232]}, "dispersion_cm-1": {"(ζ, 0, 0)": {"ζ = 0": [0, 0, 0, 37, 37, 37, 62, 62, 62, 92, 92, 92, 146, 146, 199, 199, 199, 273], "ζ = 1/4*": [20, 20, 41, 41, 44, 44, 63, 63, 63, 93, 93, 93, 143, 146, 196, 196, 201, 270], "ζ = 1/2*": [26, 26, 51, 51, 57, 60, 68, 68, 86, 96, 98, 98, 133, 146, 187, 187, 207, 260], "ζ = 3/4*": [25, 25, 51, 51, 54, 77, 77, 79, 97, 109, 109, 117, 118, 144, 176, 176, 216, 246], "ζ = 1": [25, 25, 51, 51, 53, 80, 80, 94, 98, 104, 116, 116, 134, 137, 169, 169, 229, 232]}, "(ζ, ζ, 0)": {"ζ = 0": [0, 0, 0, 37, 37, 37, 62, 62, 62, 92, 92, 92, 146, 146, 199, 199, 199, 273], "ζ = 1/4*": [27, 32, 38, 44, 48, 54, 61, 63, 73, 91, 94, 98, 141, 145, 193, 196, 200, 267], "ζ = 1/2*": [31, 48, 52, 53, 60, 65, 71, 72, 89, 96, 102, 121, 126, 139, 182, 187, 207, 252], "ζ = 3/4*": [27, 48, 51, 52, 64, 75, 82, 83, 95, 96, 106, 125, 128, 139, 174, 175, 222, 237], "ζ = 1": [25, 25, 51, 51, 53, 80, 80, 94, 98, 104, 116, 116, 134, 137, 169, 169, 229, 232]}, "(ζ, ζ, ζ)": {"ζ = 0": [0, 0, 0, 37, 37, 37, 62, 62, 62, 92, 92, 92, 146, 146, 199, 199, 199, 273], "ζ = 1/8*": [17, 17, 35, 39, 43, 43, 62, 62, 64, 92, 92, 94, 145, 145, 198, 198, 199, 270], "ζ = 1/4*": [29, 29, 31, 54, 54, 55, 65, 65, 82, 93, 93, 102, 141, 141, 194, 194, 199, 264], "ζ = 3/8*": [26, 35, 35, 54, 54, 56, 73, 73, 98, 100, 100, 116, 133, 133, 190, 190, 198, 257], "ζ = 1/2": [23, 38, 38, 54, 54, 55, 76, 76, 102, 108, 108, 125, 126, 126, 189, 189, 197, 254]}}, "density_of_states": {"bin_width_cm-1": 20, "percent_of_modes": [0, 8, 21, 14, 12, 9, 11, 2, 4, 7, 4, 2, 4, 1]}, "mean_frequency_cm-1": 108, "mean_frequency_by_element_cm-1": {"Pa": 88, "Pt": 112}, "debye_temperature_of_the_mean_frequency_K": 207, "widest_gap_cm-1": 23, "branch_groups": [{"branches": 14, "range_cm-1": [0, 146], "kinetic_energy_percent": {"Pt": 79, "Pa": 21}}, {"branches": 4, "range_cm-1": [169, 273], "kinetic_energy_percent": {"Pt": 100}}], "zero_point_energy_meV_per_atom": 20.1, "vibrational_free_energy_meV_per_atom": {"50 K": 18, "100 K": 10, "200 K": -20, "298 K": -62, "600 K": -235, "1000 K": -524}, "vibrational_entropy_J_per_K_mol_atoms": {"50 K": 9.3, "100 K": 21.0, "200 K": 36.2, "298 K": 45.7, "600 K": 62.9, "1000 K": 75.6}, "isochoric_heat_capacity_J_per_K_mol_atoms": {"50 K": 13.3, "100 K": 20.0, "200 K": 23.4, "298 K": 24.2, "600 K": 24.8, "1000 K": 24.9}, "isochoric_specific_heat_at_298_K_J_per_g_K": 0.12, "mean_on_site_force_constant_N_per_m": {"Pa": 110, "Pt": 195}, "rms_displacement_along_one_axis_at_298_K_Å": {"Pa": 0.072, "Pt": 0.095}, "rms_displacement_along_one_axis_at_0_K_Å": {"Pa": 0.03, "Pt": 0.034}}, "structure": {"cell": {"a": 7.469}, "sites": [["Pa", "4a", 0, 0, 0], ["Pt", "4c", 0.25, 0.25, 0.25], ["Pt", "16e", 0.6245, 0.6245, 0.6245]], "relaxed_in": "r²SCAN", "starting_structure": "a calculated one from the Materials Project"}, "ground_state": {"method": "r²SCAN", "program": "dft", "energy_above_hull_meV_per_atom": 0, "magnetic_order": "none"}, "notes_on_the_results": {"notes": ["The zone's boundary is listed only where a wave doubles the cell. The softest mode there has 100% of its kinetic energy on Pt, and moves the atoms mostly across the wavevector. Pt moves furthest."]}, "run_times": {"this_property": ["r²SCAN single point (6 atoms, 10×10×10 k-mesh): 14 s on 4 vCPUs (Intel Xeon).", "r²SCAN single point, 12 runs: from 25 s (6 atoms, 10×10×10 k-mesh) to 85 s (12 atoms, 500 k-points) on 16 vCPUs, summing to 10 min.", "phonopy, phonon spectrum and thermal properties from given force constants (6 atoms): 1 s on 4 vCPUs (Intel Xeon).", "phonopy, phonon density of states from given force constants (6 atoms): 1 s on 4 vCPUs (Intel Xeon).", "phonopy, phonon dispersion from given force constants (6 atoms): 1 s on 4 vCPUs (Intel Xeon).", "Together these used 2.8 vCPU-hours."]}}